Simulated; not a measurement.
{"formula": "Ag2Al2Te3S", "space_group": "C2", "property": "orbital make-up of the electronic states", "method": {"name": "r²SCAN+rVV10, with Löwdin's projections of the states", "program": "our DFT code", "known_error": "In our tests on 61 crystals, our DFT code and VASP agreed within 0.05 eV on a centre and 1 point on a share nine times in ten, but another choice of orbitals often changes a share by 10 to 60% of itself, and typically moves a centre by 0.1 eV, or by 0.3 for an early metal's d and 0.7 for a metal's p."}, "notes": ["Our DFT code projects the states on free atoms' orbitals, made orthogonal by Löwdin's method, and our own script averages over energy, so counts and shares are approximate.", "A shell's centre is the mean energy of the middle 80% of its filled states, over all its element's atoms, and its marks are the means around their 10% and 90% points. Its count includes its share of the bonds, so a formally empty shell has one too.", "Energies are from the valence-band top, and states are counted down to −12 eV, or −17 for Al 3p, Te 5s, Te 5p and S 3p. A shell may have gaps between its marks, so its centre is a mean and needn't be a level. Weight in a distant band can pull a mark far out, and the centre too.", "The shares of the highest filled and the lowest empty state are means over any states that are degenerate with them. Those within 0.3 eV can differ, since a flatter band nearby can outweigh that state.", "These states are calculated without spin–orbit coupling, which would split Te 5p.", "The remaining notes are on the crystal's structure and ground state.", "r²SCAN+rVV10 puts Cu's and Ag's filled d levels too high, so such a compound's gap is typically 0.6 to 1.1 eV too narrow, and can close."], "caution": "Some of these results are doubtful; see the notes after them.", "structure": {"cell": {"a": 12.931, "b": 6.252, "c": 6.12, "beta": 116.75}, "sites": [["Ag", "4c", 0.1121, 0, 0.8313], ["Al", "4c", 0.1183, 0.4647, 0.3849], ["Te", "2a", 0, 0.7032, 0], ["Te", "4c", 0.2476, 0.2207, 0.2635], ["S", "2b", 0, 0.2751, 0.5]], "relaxed_in": "r²SCAN+rVV10", "starting_structure": "a calculated one, made by putting other elements into a structure from the Materials Project or the Crystallography Open Database and relaxing it with the learned potential PET-OMat"}, "values": {"filled_shells": {"Ag 4d": {"electrons_per_atom": 9.9, "centre_eV": -3.51, "lower_mark_eV": -4.4, "upper_mark_eV": -1.8}, "Al 3p": {"electrons_per_atom": 1.8, "centre_eV": null, "lower_mark_eV": null, "upper_mark_eV": -1.6}, "Te 5s": {"electrons_per_atom": 1.7, "centre_eV": -11.16, "lower_mark_eV": -11.6, "upper_mark_eV": -7.5}, "Te 5p": {"electrons_per_atom": 4.6, "centre_eV": -2.5, "lower_mark_eV": -4.9, "upper_mark_eV": -0.4}, "S 3p": {"electrons_per_atom": 4.8, "centre_eV": -3.8, "lower_mark_eV": -6.0, "upper_mark_eV": -1.3}}, "shares_within_0.3_eV_of_the_valence_band_top_percent": {"Te 5p": 69, "Ag 4d": 17, "S 3p": 7, "Al 3p": 3, "Te 5s": 1, "the rest": 4}, "shares_within_0.3_eV_of_the_conduction_band_bottom_percent": {"Al 3p": 14, "Te 5s": 14, "Te 5p": 6, "S 3p": 2, "Ag 4d": 1, "the rest": 64}, "shares_of_the_highest_filled_state_percent": {"Te 5p": 64, "Ag 4d": 18, "S 3p": 14, "Al 3p": 1, "the rest": 3}, "shares_of_the_lowest_empty_state_percent": {"Te 5s": 17, "Al 3p": 11, "Te 5p": 2, "Ag 4d": 1, "the rest": 70}}, "ground_state": {"method": "r²SCAN+rVV10", "program": "our DFT code", "energy_above_hull_meV_per_atom": 37, "magnetic_order": "none"}, "notes_on_the_results": {"notes": ["Part of Al 3p lies far down, among the s bands, which pull its lower mark down to −12.0 eV, and can pull its centre too, which comes out at −5.31 eV, so neither is given as a value.", "The rest of the states lies in shells that aren't named, such as most elements' outer s, or in no orbital, as between the atoms. At the conduction-band bottom it is so large that the named shells are a poor description. Most metals' empty p shells aren't projected on, so their neighbours' counts and shares take in part of that weight."]}, "run_times": {"this_property": ["Our DFT code, r²SCAN+rVV10 single point with density of states (8 atoms, 5×5×5 k-mesh, 10×10×10 k-mesh for the density of states): 35 s on 16 vCPUs (AMD EPYC)."]}}